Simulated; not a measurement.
{"formula": "ScZnGa6", "space_group": "Cmmm", "property": "optical response and colour of a metal", "method": {"name": "r²SCAN", "program": "dft", "known_error": "In our tests on 21 metals, its reflectance near 633 nm missed the measured one by 4 percentage points in the median, but by 19 to 28 in copper, TiN and AuAl₂, and in an earlier test by 38 in VN."}, "notes": ["The spectrum is that of independent particles, without local fields or spin–orbit coupling. The free electrons' damping isn't calculated, but taken as 0.1 eV. The transitions between bands are smeared by 0.1 eV, and their lifetimes, which would smooth peaks and dips, are left out.", "A reflectance is a flat surface's at normal incidence, and the colour is that of its mirror reflection in daylight. They and ε are means over polarisations. The film is free-standing and has that mean ε, and the sunlight is AM1.5G. The sphere is far smaller than the wavelength, and a value for a range is a mean over photon energy.", "The lowest plasmon is taken as the first energy at which ε₁ rises through zero with an ε₂ under 2, or under 5 if that zero is sharp. The strongest peak of energy loss can lie far higher. Over 8 eV ε₁ often grazes zero, so the plasmon can be many eV wide, and another zero could have counted. Its energy hasn't been tested against measurement."], "structure": {"cell": {"a": 6.304, "b": 10.157, "c": 4.365}, "sites": [["Sc", "2a", 0, 0, 0], ["Zn", "2b", 0.5, 0, 0], ["Ga", "4e", 0.25, 0.25, 0], ["Ga", "4h", 0.2941, 0, 0.5], ["Ga", "4j", 0, 0.2019, 0.5]], "relaxed_in": "r²SCAN", "starting_structure": "a calculated one from the Alexandria database"}, "values": {"unscreened_plasma_energy_of_free_electrons_eV": 6.44, "least_unscreened_plasma_energy_over_polarisations_eV": 5.89, "polarisation_of_plasmon_and_onset": "along c", "lowest_plasmon_eV": 14.0, "interband_onset_eV": null, "reflectance_percent": {"450 nm": 74, "550 nm": 77, "633 nm": 78, "650 nm": 78}, "permittivity_at_633_nm": {"ε1": -30, "ε2": 35}, "interband_ε2": {"0.5 eV": 182, "0.75 eV": 113, "1 eV": 69, "1.25 eV": 55, "1.5 eV": 48, "2 eV": 32, "3 eV": 15, "5 eV": 4.8}, "plasmonic_quality_−ε1/ε2_at_633_nm": 0.86, "colour_CIELAB": {"L*": 90, "a*": 0, "b*": 2, "C*": 2}, "sunlight_absorbed_by_an_opaque_piece_percent": 21, "daylight_through_a_10_nm_film_percent": 11, "width_of_hyperbolic_range_eV": 0.0, "absorption_of_a_small_sphere_in_water_um2_per_um3": {"400 to 700 nm": 7.6, "700 to 1350 nm": 2.0}, "mean_interband_ε2_from_800_to_2500_nm": 85}, "ground_state": {"method": "r²SCAN", "program": "dft", "energy_above_hull_meV_per_atom": 121, "magnetic_order": "none"}, "notes_on_the_results": {"notes": ["The free electrons' plasma energy is 6.44 eV (5.9 along a, 6.2 along b and 7.1 along c). The plasmon is given for light polarised along c, where the crystal conducts best. With the transitions between bands, the lowest plasmon lies at 14.00 eV, where that polarisation's ε₁ rises through zero and ε₂, with the free electrons' part, is 0.16.", "For light polarised along c, the ε₂ of the transitions between bands is already over 1 at 0.3 eV, the lowest energy that is looked at, so no onset is given. A clear window, in which it stays under 1 just above the plasmon, is looked for only where the plasmon lies under 5 eV.", "At 633 nm, depending on the polarisation, it reflects 81% along a, 75% along b and 79% along c, a contrast of 6 points.", "The absorption of a small sphere of it in water has no strong, clear peak between 0.5 and 5 eV, but rises to 51 μm² per μm³ by 5 eV. The sphere's plasmon needs ε₁ near −3.5 and a small ε₂."]}, "run_times": {"this_property": ["r²SCAN single point with independent-particle optics (8 atoms, 420 k-points, 210-point k-mesh for the optics, 99 bands, k·p interpolation between the k-points): 90 s on 4 vCPUs (Intel Xeon)."]}}